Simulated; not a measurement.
{"formula": "K2CoSi3O8", "space_group": "P1", "property": "electric field gradients and quadrupole couplings", "method": {"name": "r²SCAN+U (U = 2.3 eV on Co)", "program": "dft", "known_error": "In our tests on 74 crystals, none a known magnet or with a U, 83 quadrupole couplings lay typically 10% from the measured ones, but small ones can be far off, and in four salts with nearly degenerate d orbitals Fe's Mössbauer splittings were mostly 1.6 to 3 times too large."}, "notes": ["The gradients are for atoms at rest. Vzz is the tensor's principal value of largest size. A coupling is the size of eQVzz/h, for the isotope's tabulated quadrupole moment Q (Stone, IAEA, INDC(NDS)-0833, 2021). A site's number counts its element's sites in the structure's order.", "The gradients are those of the magnetic state, whose order, uneven filling of the orbitals or slight distortion can give a site a gradient or an asymmetry that the structure's symmetry forbids. Where it makes a site's atoms differ, the largest is given. An NQR line leaves out the hyperfine field of that order, which would split it.", "The remaining notes are on the crystal's structure and ground state.", "In our tests on oxides, the gap in r²SCAN with a U missed measured ones by 0.5 eV on average, and was about as often too wide as too narrow.", "r²SCAN+U can choose the wrong magnetic order, or give one to a crystal that really has none."], "caution": "Some of these results are doubtful; see the notes after them.", "values": {"sites": {"K1": {"Vzz_1e21_V_per_m2": 3.05, "asymmetry": 0.99, "isotope": "39K", "quadrupole_coupling_size_MHz": 4.45, "highest_NQR_line_MHz": 2.56}, "K2": {"Vzz_1e21_V_per_m2": -1.91, "asymmetry": 0.65, "isotope": "39K", "quadrupole_coupling_size_MHz": 2.78, "highest_NQR_line_MHz": 1.48}, "Co": {"Vzz_1e21_V_per_m2": -4.66, "asymmetry": 0.98, "isotope": "59Co", "quadrupole_coupling_size_MHz": 47.3, "highest_NQR_line_MHz": 9.09}, "Si1": {"Vzz_1e21_V_per_m2": -3.24, "asymmetry": 0.08}, "Si2": {"Vzz_1e21_V_per_m2": -4.26, "asymmetry": 0.69}, "Si3": {"Vzz_1e21_V_per_m2": -3.0, "asymmetry": 0.39}, "O1": {"Vzz_1e21_V_per_m2": 5.73, "asymmetry": 0.36, "isotope": "17O", "quadrupole_coupling_size_MHz": 3.55, "highest_NQR_line_MHz": 1.04}, "O2": {"Vzz_1e21_V_per_m2": 3.91, "asymmetry": 0.79, "isotope": "17O", "quadrupole_coupling_size_MHz": 2.42, "highest_NQR_line_MHz": 0.663}, "O3": {"Vzz_1e21_V_per_m2": 8.02, "asymmetry": 0.39, "isotope": "17O", "quadrupole_coupling_size_MHz": 4.97, "highest_NQR_line_MHz": 1.45}, "O4": {"Vzz_1e21_V_per_m2": 8.41, "asymmetry": 0.13, "isotope": "17O", "quadrupole_coupling_size_MHz": 5.21, "highest_NQR_line_MHz": 1.56}, "O5": {"Vzz_1e21_V_per_m2": 7.6, "asymmetry": 0.32, "isotope": "17O", "quadrupole_coupling_size_MHz": 4.7, "highest_NQR_line_MHz": 1.38}, "O6": {"Vzz_1e21_V_per_m2": 4.79, "asymmetry": 0.62, "isotope": "17O", "quadrupole_coupling_size_MHz": 2.96, "highest_NQR_line_MHz": 0.835}, "O7": {"Vzz_1e21_V_per_m2": 5.83, "asymmetry": 0.19, "isotope": "17O", "quadrupole_coupling_size_MHz": 3.61, "highest_NQR_line_MHz": 1.07}, "O8": {"Vzz_1e21_V_per_m2": 8.12, "asymmetry": 0.22, "isotope": "17O", "quadrupole_coupling_size_MHz": 5.03, "highest_NQR_line_MHz": 1.49}}}, "structure": {"cell": {"a": 5.155, "b": 6.748, "c": 6.775, "alpha": 85.47, "beta": 68.78, "gamma": 67.56}, "sites": [["K", "1a", 0, 0, 0], ["K", "1a", 0.4545, 0.5968, 0.3903], ["Co", "1a", 0.1616, 0.1803, 0.4252], ["Si", "1a", 0.3355, 0.3929, 0.9527], ["Si", "1a", 0.6629, 0.0104, 0.6046], ["Si", "1a", 0.8017, 0.5908, 0.8022], ["O", "1a", 0.3784, 0.2592, 0.1483], ["O", "1a", 0.404, 0.964, 0.5645], ["O", "1a", 0.4626, 0.5879, 0.9301], ["O", "1a", 0.5246, 0.2495, 0.7292], ["O", "1a", 0.7638, 0.8422, 0.7814], ["O", "1a", 0.9437, 0.005, 0.3981], ["O", "1a", 0.967, 0.4646, 0.5771], ["O", "1a", 0.9807, 0.5035, 0.9713]], "relaxed_in": "r²SCAN+U (U = 2.3 eV on Co)", "starting_structure": "a guess, made by putting other elements into another crystal's structure, and relaxing or resizing it with learned potentials"}, "ground_state": {"method": "r²SCAN+U", "program": "dft", "energy_above_hull_meV_per_atom": 0, "magnetic_order": "ferromagnetic", "kind_of_order_is_decided_in_this_method": false}, "notes_on_the_results": {"notes": ["By Löwdin's projections, Co's d orbitals hold 7.23 electrons, and dxy + dx²−y² − (dxz + dyz)/2 − dz² is −0.02, with z along the axis of Vzz. These counts move charge from anions to cations, so they compare only between sites with like neighbours, and to about 0.03 electron. A positive imbalance makes Vzz more positive, but uneven p orbitals, which aren't counted, often outweigh it.", "Where the asymmetry is near 1, Vzz's sign and axis say little.", "The remaining notes are on the crystal's structure and ground state.", "The magnetic order is undecided, since the lowest states are too close to rank with confidence.", "The gap depends on the order: in r²SCAN+U and on the same k-points, another state, with opposed spins and no net moment, has a gap that is 0.08 eV wider.", "The electrons with a U may settle in several states, and this is the lowest that a search found in this cell."]}, "run_times": {"this_property": ["r²SCAN+U single point with electric field gradients (14 atoms, 240 k-points, spin-polarised): 1.7 min on 16 vCPUs (Intel Xeon).", "r²SCAN+U single point (14 atoms, 240 k-points, spin-polarised): 43 s on 16 vCPUs (AMD EPYC).", "Together these used 38 vCPU-minutes."]}}